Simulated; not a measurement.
{"formula": "TiGeO3", "space_group": "I4/m", "property": "effective masses", "method": {"name": "r²SCAN+U+rVV10 without spin–orbit coupling or phonons, as the bare bands' conductivity masses, averaged over each edge's carriers at 300 K", "program": "The DFT code and BoltzTraP2 26.3.1", "known_error": "We have no test on the edges of a gap that may lie between d levels, whose masses depend strongly on the functional and the U."}, "notes": ["A carrier's mass is the harmonic mean over directions.", "The distance to the next band is the least at one k-point, among the states within 0.1 eV of the edge.", "Coordinates of k are in the reciprocal axes of the conventional cell.", "The remaining notes are on the crystal's structure and ground state.", "In our tests on oxides, the gap in r²SCAN with a U missed measured ones by 0.5 eV on average, and was about as often too wide as too narrow."], "values": {"electron_mass_mₑ": 1.0, "electron_masses_by_direction_mₑ": {"in the ab plane": 2.2, "along c": 0.51}, "electron_density_of_states_mass_mₑ": 1.2, "effective_density_of_conduction_states_at_300_K_per_cm3": 3.4e+19, "conduction_bottom_at": "zone-boundary point k = (1, 0, 0)", "distance_to_the_next_conduction_band_eV": 0.53, "hole_mass_mₑ": 1.2, "hole_masses_by_direction_mₑ": {"in the ab plane": 1.1, "along c": 1.9}, "hole_density_of_states_mass_mₑ": 1.2, "effective_density_of_valence_states_at_300_K_per_cm3": 3.3e+19, "valence_top_at": "zone-boundary point k = (1, 0, 0)", "distance_to_the_next_valence_band_eV": 0.65}, "structure": {"cell": {"a": 12.173, "c": 3.691}, "sites": [["Ti", "8h", 0.0351, 0.3535, 0], ["Ge", "8h", 0.3118, 0.3607, 0], ["O", "8h", 0.0547, 0.763, 0], ["O", "8h", 0.1048, 0.5259, 0], ["O", "8h", 0.1744, 0.2959, 0]], "relaxed_in": "r²SCAN+U+rVV10 (U = 1.4 eV on Ti)", "starting_structure": "a guess, made by putting other elements into another crystal's structure, and relaxing or resizing it with learned potentials"}, "ground_state": {"method": "r²SCAN+U+rVV10", "program": "dft", "energy_above_hull_meV_per_atom": 195, "magnetic_order": "none"}, "notes_on_the_results": {"notes": ["The remaining notes are on the crystal's structure and ground state.", "Another structure of this formula, one from the Materials Project in space group R-3, lies 76 meV per atom below the crystal."]}, "run_times": {"this_property": ["r²SCAN+U+rVV10 single point with band energies, 5 runs (20 atoms, 135 k-points): from 9 s (bands at 34 k-points) to 29 s (bands at 171 k-points) on 16 vCPUs, summing to 97 s.", "BoltzTraP2, band interpolation and Boltzmann transport (20 atoms, 5 bands, 320 irreducible k-points): 4 s on 4 vCPUs (AMD EPYC).", "Together these used 26 vCPU-minutes."]}}